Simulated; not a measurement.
{"formula": "SrZn2O3", "space_group": "Immm", "property": "point defect", "of": {"defect": "Co on Zn's site"}, "method": {"name": "r²SCAN supercell at one k-point, searched from several starting structures in PBEsol, relaxed in VASP, given its energies by single points in our DFT code, corrected for its size, and set against HSE06's band edges", "program": "VASP 6.6.1 for the supercells' structures, with our DFT code for their energies, our DFT code for the band edges and the permittivity, and pydefect 0.10.1 for the correction", "known_error": "Twenty-nine levels of Ti to Cu, nearly all in tetrahedral semiconductors, were 0.2 eV from measured ones on average, but both in gaps of over 3.5 eV were 0.8 too high; formation energies were 0.5 eV off for Schottky and Frenkel pairs, nearly all in halides, and a like calculation of neutral oxygen vacancies was 0.8 eV off. All those tests but the oxygen vacancies' had VASP's energies for the supercells, and not our DFT code's. The cells weren't relaxed again in our DFT code, which would usually change the energies only slightly. A capture's relaxation and emission peak are more sensitive to that."}, "notes": ["Charges from +3 to −1 were calculated, in a supercell of 54 atoms whose images lie 9.6 Å apart. There, at one mean-value k-point, away from Γ, VASP relaxed 27 defect structures with PBEsol, and then, with r²SCAN, the best at each charge that the defect held. A relaxation stops, often at its first step in the second functional, once it is predicted to gain under 4 meV more in the first or 8 meV in the second, and that gain is counted. One that runs out of steps may have up to 50 meV left. The size correction (after Kumagai and Oba) uses a static permittivity of 13 to 31 by axis.", "The remaining notes are on the crystal's structure and ground state.", "The gap of an oxide of Zn, Cd, In or tetravalent Sn in r²SCAN is often half the real one."], "caution": "Some of these results are doubtful; see the notes after them.", "values": {"host_band_gap_eV": 2.98, "stable_charges": [2, 1, 0], "further_charges_may_be_stable": true, "transition_levels": [{"charges": "+2/+1", "above_valence_band_eV": 0.65, "below_conduction_band_eV": 2.34}, {"charges": "+1/0", "above_valence_band_eV": 1.63, "below_conduction_band_eV": 1.35}], "formation_energy_with_fermi_level_at_valence_band_top_eV": {"+3": -1.48, "+2": -2.04, "+1": -1.39, "0": 0.24, "-1": 3.65}, "formation_energy_with_fermi_level_in_mid_gap_eV": 0.1, "growth_for_these_energies": {"favours_the_defect": "most", "chemical_potentials_from_elements_at_0_K_eV": {"Co": 0.0, "Zn": -0.86}, "in_equilibrium_with": ["the phases into which the crystal would decompose, in its place", "elemental Co", "solid ZnO from the Materials Project", "solid SrZnO₂ from the Materials Project", "solid SrCo₂O₄ (structure by analogy)"]}, "unpaired_electrons": {"+2": 3, "+1": null, "0": 3}, "capture_of_a_carrier": {"charge_before": 0, "captures": "hole", "zero_phonon_line_eV": 1.63, "relaxation_energy_eV": 0.94, "mean_phonon_energy_meV": 57, "huang_rhys_factor": 16.6, "classical_barrier_to_nonradiative_capture_eV": 0.13, "emission_peak_if_radiative_eV": 0.69, "emission_width_at_300_K_eV": 0.61}}, "structure": {"cell": {"a": 3.322, "b": 4.261, "c": 10.433}, "sites": [["Sr", "2a", 0, 0, 0], ["Zn", "4i", 0, 0, 0.3119], ["O", "2c", 0.5, 0.5, 0], ["O", "4j", 0.5, 0, 0.1986]], "relaxed_in": "r²SCAN", "starting_structure": "a calculated one from the Open Quantum Materials Database"}, "ground_state": {"method": "r²SCAN", "program": "our DFT code", "energy_above_hull_meV_per_atom": 33, "magnetic_order": "none"}, "notes_on_the_results": {"notes": ["Aligned by the mean electrostatic potential, HSE06's valence-band top lies 0.88 eV below r²SCAN's, and its conduction-band bottom 0.24 eV above r²SCAN's, whose gap is 1.87 eV with the supercell's settings. Unless it is said below, a deep level stays put while those edges move, so its depth changes by that edge's shift.", "The formation energies and levels are from single points in our DFT code with r²SCAN, at the same k-point, on the structures that VASP relaxed: the perfect cell's and the defect's at charges of +3, +2, +1, 0 and −1. The elements' energies are our DFT code's too, as the chemical potentials are. The structures, the spins, the orbitals that decide which states count and the relaxation that follows a capture are VASP's. So are r²SCAN's own gap and band edges above.", "No negative state was found to be stable in the gap (though the crossing (0/−1) lies only 0.43 eV inside the conduction band).", "At a charge of +1, with four unpaired electrons and 76% of the atoms' spin on one Co, it has 5 O at 1.81 to 2.07 Å, where Zn had 5 O at 1.96 to 2.13 Å. At a charge of 0, with three unpaired electrons and 88% of the atoms' spin on one Co, it has 5 O at 1.96 to 2.20 Å, where Zn had 5 O at 1.96 to 2.13 Å. At a charge of +2, with three unpaired electrons and 76% of the atoms' spin on one Co, it has 5 O at 1.79 to 1.91 Å, where Zn had 5 O at 1.96 to 2.13 Å.", "These energies put the crystal 33 meV per atom above its competing phases of other formulas, so it is taken as level with them, which narrows the chemical potentials' range or fixes them.", "At a charge of 0 the defect can capture a hole from the valence-band top, which frees 1.63 eV. The atoms then move, by 2.0 amu^½ Å in mass-weighted distance, and give 0.94 eV to phonons, so the emission peaks at 0.69 eV. Of that relaxation, 0.41 eV is the correction for the cell's size, mostly for the ions' polarisation beyond it. The motion and its forces are only those within the cell. By the forces that set off that motion, the phonons' mean energy is 57 meV, and so the Huang–Rhys factor is 17. That makes the band 0.54 eV wide at half its height in the cold, and 0.61 eV at 300 K. The two states' parabolas cross 0.13 eV up, which is the classical barrier to capture without light. Any error in HSE06's gap passes into these energies. Stiff modes rule the phonons' mean energy, so the Huang–Rhys factor is a lower bound. This isn't the light of a transition within Co's own d or f shells, which wasn't calculated. In our tests in GaN, this method's emission peaks were 0.15 to 0.9 eV too low.", "Where Co has a partly filled d or f shell, its levels are less sure, since r²SCAN misplaces such a shell. The spin isn't settled, since with two unpaired electrons the charge of +1 lies only about 0.09 eV higher than with four. At a charge of +3 a state with two unpaired electrons lay lowest in PBEsol, but had some of its charge in a band. So the one that was kept, with no unpaired electrons, may be an excited state, and that charge more stable than it seems.", "O₂ is taken as no richer than at 1000 K and 1 bar, and all else is at 0 K. With the Fermi level less than 1.39 eV above the valence-band top its energy is below zero, so it would form until it had pushed the Fermi level back.", "At a charge of +3, where it isn't stable, the last carriers may be the band's own, which only so small a cell holds near the defect. The level (+2/+1) lies inside r²SCAN's own valence band, and would leave the gap if it moved with that edge to HSE06's. Only the nearest neighbours are listed, so longer bonds may be left out. HSE06 often makes so wide a gap too narrow, by a few tenths of an eV or, in the widest, by over 2 eV, so levels may lie further from one edge or both than is given, and one just inside the true gap may be missed. The edges' error also passes into the formation energies of charged states, and of those with a shallow or localised carrier."]}, "run_times": {"this_property": ["Our DFT code, r²SCAN single point, 7 runs: from 5 s (6 atoms, 144 k-points) to 90 s (54 atoms, 1 k-point, spin-polarised) on 4 vCPUs, summing to 6.7 min.", "Our DFT code, HSE06 single point with band energies (6 atoms, 144 k-points, bands at 1 k-point): 15 s on 16 vCPUs (AMD EPYC).", "Our DFT code, r²SCAN single point with band energies (6 atoms, 243 k-points, bands at 4 k-points): 7 s on 4 vCPUs (AMD EPYC).", "Our DFT code, r²SCAN DFPT Γ-point phonons, permittivity and Born charges with their ground state (6 atoms, 200 k-points, further k-points of its own for the field's response): 13 s on 16 vCPUs (AMD EPYC).", "pydefect, finite-size charge corrections, 31 runs: 2 to 3 s each on 4 vCPUs, summing to 78 s.", "Its runs, timed or not, include those on the perfect crystal, and any on an element, but not those behind its hull of competing phases."]}}